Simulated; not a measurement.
{"formula": "Cd5O4(OH)2", "space_group": "P-3m1", "property": "band gap", "method": {"name": "HSE06, without phonons or spin–orbit coupling, but for the values that name the coupling", "program": "dft", "known_error": "In our tests on 31 oxides and halides of Zn, Cd, Ga, In, Ge, Sn or Sb, HSE06's gap was nearly always narrower than the measured one, by 0.55 eV on average."}, "structure": {"cell": {"a": 3.354, "c": 15.681}, "sites": [["Cd", "1a", 0, 0, 0], ["Cd", "2d", "1/3", "2/3", 0.1704], ["Cd", "2d", "1/3", "2/3", 0.6591], ["O", "2c", 0, 0, 0.2557], ["O", "2d", "1/3", "2/3", 0.4165], ["O", "2d", "1/3", "2/3", 0.9148], ["H", "2d", "1/3", "2/3", 0.478]], "relaxed_in": "r²SCAN+rVV10", "starting_structure": "a calculated one, made by putting other elements into a structure from the Materials Project or the Crystallography Open Database and relaxing it with the learned potential PET-OMat"}, "values": {"band_gap_eV": 1.38, "gap_type": "direct", "valence_top_at": "Γ", "conduction_bottom_at": "Γ", "least_direct_gap_eV": 1.38, "band_gap_with_spin_orbit_eV": 1.36}, "ground_state": {"method": "r²SCAN+rVV10", "program": "dft", "energy_above_hull_meV_per_atom": 19, "band_gap_eV": 0.51, "magnetic_order": "none"}, "notes_on_the_results": {"notes": ["The valence bands are as high at A, to within 0.01 eV.", "The gap with spin–orbit coupling is HSE06's, less the 0.02 eV that the coupling takes from the gap in r²SCAN on this structure."]}, "run_times": {"this_property": ["HSE06 single point with band energies (13 atoms, 144 k-points, bands at 2 k-points): 53 s on 16 vCPUs (Intel Xeon).", "r²SCAN single point, 2 runs (13 atoms): 5 s (98 k-points) and 11 s (288 k-points) on 4 vCPUs.", "r²SCAN single point with band energies (13 atoms, 162 k-points, bands at 115 k-points): 14 s on 16 vCPUs (Intel Xeon).", "r²SCAN single point with band energies (13 atoms, 162 k-points, bands at 13 k-points): 8 s on 4 vCPUs (AMD EPYC).", "r²SCAN+SOC single point with band energies (13 atoms, 144 k-points, with a search for the band edges over many further k-points): 12 s on 16 vCPUs (Intel Xeon).", "Together these used 23 vCPU-minutes.", "Of these, the runs added for a study of the band edges with spin–orbit coupling (methods run: r²SCAN, r²SCAN+SOC) used 8.5 vCPU-minutes.", "A calculation may also rest on runs that weren't added for it."]}}